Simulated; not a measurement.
{"formula": "Ca5Co2N6", "space_group": "C2/c", "property": "band gap", "method": {"name": "HSE06, without phonons or spin–orbit coupling", "program": "dft", "known_error": "In our tests on 44 magnetic insulators of 3d metals, HSE06 missed the measured gap, mostly an edge of absorption, by 0.7 eV on average, and was usually too wide."}, "notes": ["Whether the gap is direct is judged in the zone of the magnetic cell, which is twice as large as the crystal's primitive cell and folds its bands.", "HSE06 can open a false gap in a magnetic chalcogenide, pnictide or intermetallic compound of V, Cr, Fe, Co or Ni that is really a metal, or make a real gap far too wide: in one of our tests three times the measured one.", "The remaining notes are on the crystal's structure and ground state.", "r²SCAN can choose the wrong magnetic order, or give one to a crystal that really has none."], "values": {"band_gap_eV": 1.66, "gap_type": "indirect", "least_direct_gap_eV": 1.73}, "structure": {"cell": {"a": 9.979, "b": 6.065, "c": 12.632, "beta": 102.53}, "sites": [["Ca", "4e", 0, 0.133, 0.25], ["Ca", "8f", 0.0672, 0.2418, 1.0007], ["Ca", "8f", 0.158, 0.3928, 0.7247], ["Co", "8f", 0.2233, 0.3693, 0.427], ["N", "8f", 0.049, 0.4624, 0.3719], ["N", "8f", 0.1427, 0.0337, 0.6451], ["N", "8f", 0.2214, 0.0556, 0.4269]], "relaxed_in": "r²SCAN", "starting_structure": "a calculated one from the Materials Project"}, "ground_state": {"method": "r²SCAN", "program": "dft", "energy_above_hull_meV_per_atom": 83, "band_gap_eV": 0.44, "magnetic_order": "antiferromagnetic"}, "run_times": {"this_property": ["HSE06 single point with band energies (52 atoms, 12 k-points, bands at 10 k-points, spin-polarised): 1.8 min on 32 vCPUs (AMD EPYC)."]}}